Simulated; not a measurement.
{"formula": "YBiO4", "space_group": "P2/c", "property": "self-trapping of a carrier as a small polaron", "of": {"carrier": "electron"}, "method": {"name": "r²SCAN supercell at one k-point, searched from several distortions in PBEsol, with the carrier's self-interaction avoided by taking its energy from an orbital of the distorted, neutral cell and its forces from a run with a twentieth of it, and corrected for the cell's size", "program": "VASP 6.6.1, with our DFT code for the permittivities, and pydefect 0.10.1 for the correction", "known_error": "In 34 cases in oxides and halides, of which only three were free holes, it agreed with measurement on whether a carrier traps itself."}, "notes": ["The supercell has 72 atoms, and its images lie 9.6 Å apart. In that cell, at one mean-value k-point, away from Γ, VASP relaxed two starting distortions with PBEsol, and then with r²SCAN the lowest that stayed localised. In r²SCAN, at that k-point, the undistorted cell's lowest empty orbital is 68% on O, 25% on Bi and 7% on Y, counting only what lies within spheres about the atoms, which would miss much of it if it is s-like. The electron's level is the energy of the lowest empty orbital of the distorted, neutral cell.", "A starting distortion around a single atom was calculated for Bi, and for no other element.", "The values leave out spin–orbit coupling.", "The remaining notes are on the crystal's structure and ground state.", "The gap in r²SCAN is typically 20 to 30% too narrow, by our tests."], "structure": {"cell": {"a": 5.251, "b": 5.509, "c": 5.469, "beta": 94.39}, "sites": [["Y", "2e", 0, 0.2341, 0.25], ["Bi", "2f", 0.5, 0.7147, 0.25], ["O", "4g", 0.2442, 0.0593, 0.5709], ["O", "4g", 0.2529, 0.4508, 0.9779]], "relaxed_in": "r²SCAN", "starting_structure": "a calculated one, made by putting other elements into a structure from the Materials Project or the Crystallography Open Database and relaxing it with the learned potential PET-OMat"}, "values": {"trapping_energy_eV": 0.0}, "ground_state": {"method": "r²SCAN", "program": "our DFT code", "energy_above_hull_meV_per_atom": 0, "magnetic_order": "none"}, "notes_on_the_results": {"notes": ["A localised electron is only metastable, and costs 0.23 eV more than a free one at the conduction-band bottom. So the trapping energy is given as 0. Its level lies 0.49 eV below that edge, and the distortion costs 0.72 eV.", "21% of its orbital is on one Bi, with 49% in all on four O nearby. The Bi's 6 bonds to O, of 2.05 to 2.37 Å, lengthen by between 0.07 and 0.13 Å.", "These energies already include pydefect's correction for the cell's small size, mostly for the ions' polarisation beyond it. It lowers the electron's energy by 0.27 eV and deepens its level by 0.51 eV, but those parts depend on the supercell, and only the totals belong to the crystal. The correction uses a high-frequency permittivity of 5.3 to 5.8 by axis, and a static permittivity of 18 to 32 by axis."]}, "run_times": {"this_property": ["Our DFT code, r²SCAN single point (12 atoms, 60 k-points): 5 s on 4 vCPUs (Intel Xeon 6975P-C).", "Our DFT code, r²SCAN DFPT Γ-point phonons, permittivity and Born charges with their ground state (12 atoms, 150 k-points, further k-points of its own for the field's response): 2.1 min on 16 vCPUs (AMD EPYC).", "pydefect, finite-size charge corrections, 3 runs: 3 to 4 s each on 4 vCPUs (Intel Xeon), summing to 11 s."]}}